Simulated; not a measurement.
{"formula": "Si(CN2)2", "space_group": "Pn-3m", "property": "large polarons", "method": {"name": "r²SCAN, by Fröhlich's model and Feynman's solution of it, from the band masses, the Born charges and the vibrations at Γ", "program": "dft", "known_error": "In our tests on six simple semiconductors and halides, the electrons' coupling lay within 20% of the value that follows from measurements in five (listed by Devreese, arXiv:cond-mat/0004497) and was half of it in CuCl (whose measured phonon we took from memory), and holes, edges of d or f bands and compounds of Pb, Bi or Po weren't tested."}, "notes": ["Masses are in electron masses, at the polar phonons' energy from each band edge, and α is the Fröhlich coupling. The model leaves out short-range forces, which can trap a carrier whatever its α.", "Here k is in the reciprocal vectors of the cell that is given.", "The remaining notes are on the crystal's structure and ground state.", "The gap in r²SCAN is typically 20 to 30% too narrow, by our tests."], "caution": "Some of these results are doubtful; see the notes after them.", "structure": {"origin_choice": 2, "cell": {"a": 6.641}, "sites": [["Si", "2a", 0.25, 0.25, 0.25], ["C", "4b", 0, 0, 0], ["N", "8e", 0.1043, 0.1043, 0.1043]], "relaxed_in": "r²SCAN", "starting_structure": "a calculated one from the Materials Project"}, "values": {"electron_frohlich_coupling": null, "electron_polaron_binding_meV": null, "electron_polaron_mass_m_e": null, "hole_frohlich_coupling": null, "hole_polaron_binding_meV": null, "hole_polaron_mass_m_e": null, "mean_longitudinal_polar_phonon_meV": null}, "ground_state": {"method": "r²SCAN", "program": "dft", "energy_above_hull_meV_per_atom": 222, "magnetic_order": "none"}, "notes_on_the_results": {"notes": ["A vibration at Γ is imaginary, at 64i cm⁻¹, so the crystal would distort. That vibration's kinetic energy is 100% N.", "ε∞ is 2.47. What follows is for the undistorted crystal, and leaves out any vibration that stays imaginary with the long wave's own field. By the others, 1/ε∞ − 1/ε₀, as a mean over directions, is 0.180. The longitudinal polar modes that screen most lie between 43 and 298 meV. One mean stands for them only roughly. Of all this, only ε∞ counts as a value.", "Electrons, at a point near k = (0.27, 0.27, 0.27): the conductivity mass is 1.2, and α uses ⟨√m⟩² = 1.7. Summed over the polar modes, α is 2.80, and with a mean phonon of 108 meV the length √(ħ/2mω) is 4.5 Å. That is only a few atomic spacings, so the model's values are rough, and the carrier may well trap itself and hop. The polaron is bound by 314 meV, and its mass is 2.4. With the band's anisotropy, the coupling is taken to add to the polaron's mass as α = 3.27 would in a round band. By direction and band, the masses run from about 0.98 to 4.5 or more, so one mass stands for them only roughly. None of these numbers for the electrons counts as a value, since the crystal would distort, and since their band is so far from a parabola that the fitted conductivity mass may be far too light.", "Holes, at Γ: the conductivity mass is 1.1, and α uses ⟨√m⟩² = 1.5, over 3 bands. Summed over the polar modes, α is 2.59, and with a mean phonon of 108 meV the length √(ħ/2mω) is 4.9 Å. That is only a few atomic spacings, so the model's values are rough, and the carrier may well trap itself and hop. The polaron is bound by 290 meV, and its mass is 2.1. With the band's anisotropy, the coupling is taken to add to the polaron's mass as α = 2.99 would in a round band. The bands' mixing, which is left out, would make the polaron heavier. By direction and band, the masses run from about 0.52 to 18 or more, so one mass stands for them only roughly. None of these numbers for the holes counts as a value, since the crystal would distort, and since in r²SCAN another valley, or a flat stretch of the band, lies within 0.05 eV of their edge, and the model leaves that out."]}, "run_times": {"this_property": ["r²SCAN DFPT Γ-point phonons, permittivity and Born charges with their ground state (14 atoms, 32 k-points, 32-point k-mesh for the field's response in a reduced basis): 36 s on 16 vCPUs (AMD EPYC).", "r²SCAN single point with band energies (14 atoms, 32 k-points, bands at 63 k-points): 3 s on 16 vCPUs (AMD EPYC).", "r²SCAN single point with band energies, 3 runs (14 atoms, 32 k-points): from 2 s (bands at 2 k-points) to 6 s (bands at 49 k-points) on 4 vCPUs (AMD EPYC), summing to 10 s.", "Together these used 11 vCPU-minutes."]}}